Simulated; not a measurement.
{"formula": "BiSeI", "space_group": "Pnma", "property": "relaxed structure and formation energy", "method": {"name": "r²SCAN+rVV10", "program": "dft", "known_error": "On crystals of molecules or chains in our tests, it missed measured formation enthalpies by 0.07 eV per atom and volumes by 3% on average. Its competing phases and elements may have used any of our builds. Put on one zero, their energies agreed within 0.13 meV per atom in nine of ten, but about one magnetic run in fifty ended in another state."}, "notes": ["A learned potential took the relaxation's first steps, and DFT finished it. No distortion of lower symmetry was looked for, except any that an order of spins or orbitals brings, so the crystal may be unstable against one.", "The values with spin–orbit coupling rest on a further run, with no atom moved. All the others leave it out. In our tests on four compounds of Pb, formation energies lay 0.12 eV per atom below measured enthalpies on average without the coupling, and 0.03 below with it.", "The hull is built from a list of measured and predicted phases of these elements, in the same method. Most of those were relaxed by a learned potential and then loosely by DFT, which in a few left the potential's cell as it was.", "Without spin–orbit coupling, which lowers free atoms of Tl, Pb, Bi and Po, the cohesive energy is too high.", "The formation energy is relative to rhombohedral Bi, trigonal Se and solid I₂.", "Without spin–orbit coupling, the gap in r²SCAN+rVV10 of a compound of Pb, Bi or Po can be far wider than the real one, as it is in PbTe and Bi₂Te₃.", "With spin–orbit coupling a gap in r²SCAN+rVV10 is usually too narrow, so it needn't be nearer the real one than the gap without."], "values": {"formation_energy_eV_per_atom": -0.492, "energy_above_hull_meV_per_atom": 0, "cohesive_energy_eV_per_atom": 2.73, "band_gap_eV": 1.81, "gap_is_direct": false, "least_direct_gap_eV": 1.84, "density_g_per_cm3": 6.95, "volume_Å3_per_atom": 33.02, "magnetic_order": "none", "formation_energy_with_spin_orbit_eV_per_atom": -0.404, "band_gap_with_spin_orbit_eV": 1.1, "least_direct_gap_with_spin_orbit_eV": 1.13, "dimensions_of_bonding": 1, "is_polar": false, "nearest_neighbours_Å": {"Bi–Se": 2.72, "Bi–I": 3.23}, "neighbours": {"Bi": "3 Se (1 at 2.72 and 2 at 2.86 Å) and 4 I (2 at 3.23 and 2 at 3.83 Å) [1 more Se at 3.89 Å]", "Se": "3 Bi (1 at 2.72 and 2 at 2.86 Å)", "I": "4 Bi (2 at 3.23 and 2 at 3.83 Å, the nearest two 82° apart)"}, "lowest_mixture_of_other_formulas": [{"formula": "Bi3SeI7", "space_group": "P3m1", "share_of_atoms": 0.524, "formation_energy_eV_per_atom": -0.503, "structure_is_from": "Alexandria"}, {"formula": "Bi2Se3", "space_group": "R-3m", "share_of_atoms": 0.476, "formation_energy_eV_per_atom": -0.439, "structure_is_from": "the Materials Project"}], "energy_above_that_mixture_meV_per_atom": -20}, "measured": ["Measured at an unlisted temperature: a = 8.697 Å, b = 4.221 Å and c = 10.574 Å (Braun and DiSalvo, Acta Crystallographica C, 2000; COD 2010577). The relaxed volume is 2.1% larger. In the measured cell, the relaxed fractional coordinates put every atom within 0.03 Å of its measured place.", "The measured enthalpy of formation is −0.355 eV per atom, at 298 K, by electromotive force measurements, taken here to be of the form with space group Pnma (Qurbanov et al., Condensed Matter and Interphases, 2026).", "The measured optical gap is about 1.29 eV, at an unstated temperature, by diffuse reflectance, on a single crystal, taken here to be of the form with space group Pnma (Xiao et al., Journal of Crystal Growth, 2019).", "The measured standard entropy is 49.1 ± 1.5 J/(K·mol of atoms), at 298 K, by electromotive force measurements (Qurbanov et al., Condensed Matter and Interphases, 2026).", "The measured highest Raman-active phonon that isn't an LO mode is 181 cm⁻¹, by Raman scattering, on a film (Caño et al., Small, 2025).", "A measured enthalpy of formation is usually for about 298 K, and from the elements in their standard states. It includes zero-point motion and the heat that the compound and its elements take up from 0 K, which a calculated formation energy leaves out.", "Measured: band gap 1.32 eV (SbSI type).", "Measured: density 7.16 g/cm³ (298 K, X-ray).", "Measured: formation enthalpy -0.355 eV per atom (at 298 K, by electromotive force measurements).", "Measured: formation enthalpy -102.7 kJ/mol (powder, 298 K, EMF of concentration cells).", "Measured: formation enthalpy -27.2 kcal/mol (vapour pressure measurement).", "Measured: optical gap 1.28 eV (optical absorption).", "Measured on BiSeI (Pnma): smallest direct gap 1.39 eV (film, room-temperature photoluminescence peak).", "Measured: volume 32.34 Å³/atom (293 K, diffraction)."], "structure": {"cell": {"a": 8.795, "b": 4.226, "c": 10.663}, "sites": [["Bi", "4c", 0.1256, 0.25, 0.1285], ["Se", "4c", 0.3313, 0.25, 0.4511], ["I", "4c", 0.0152, 0.25, 0.6735]], "relaxed_in": "r²SCAN+rVV10", "before_relaxation": {"source": "a measured one from the Crystallography Open Database", "space_group": "Pnma", "cell": {"a": 8.697, "b": 4.221, "c": 10.574}, "sites": [["Bi", "4c", 0.1285, 0.25, 0.1275], ["Se", "4c", 0.3306, 0.25, 0.4485], ["I", "4c", 0.0149, 0.25, 0.6718]]}}, "notes_on_the_results": {"notes": ["Through its 3 Se and 4 I, Bi shares faces with 2 Bi, edges with 4 Bi, and corners with 4 Bi.", "The strongest bonds, judged by their lengths, form chains, and the shortest contact between those is Se–I at 3.65 Å.", "Another structure of this formula, one built by analogy with a form of AsSeI, in space group P2_1/m, lies 8 meV per atom above the crystal.", "No moments survive from a start with parallel spins.", "The band gap is indirect, from a point near k = (0.01, 0, 0.42) to a point near k = (0.3, 0.01, 0.38). At their nearest, the two edges' k-points lie 0.21 Å⁻¹ apart. The least direct gap lies at a point near k = (0.28, 0, 0.36). Here k is in the reciprocal axes of the conventional cell."]}, "run_times": {"relaxation_and_ground_state": ["r²SCAN+rVV10 single point, 2 runs (12 atoms): 17 s (16 k-points) and 27 s (30 k-points, spin-polarised) on 4 vCPUs (AMD EPYC).", "r²SCAN+rVV10 relaxation, 2 runs (12 atoms): 10 s (30 k-points, 9 steps) and 13 s (108 k-points, 2 steps) on 16 vCPUs.", "r²SCAN+rVV10 single point with band energies, 2 runs (12 atoms, 36 k-points): 8 s (bands at 67 k-points) and 8 s (bands at 30 k-points) on 16 vCPUs.", "r²SCAN+rVV10 single point with band energies, 3 runs (12 atoms, 36 k-points): from 10 s (bands at 10 k-points) to 37 s (bands at 24 k-points) on 4 vCPUs (AMD EPYC), summing to 66 s.", "r²SCAN+rVV10+SOC single point with band energies, 2 runs (12 atoms, 16 k-points): 13 s (with a search for the band edges over many further k-points) and 31 s (bands at 15 k-points) on 16 vCPUs (AMD EPYC).", "Together these used 29 vCPU-minutes."]}}